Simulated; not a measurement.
{"formula": "AuInS2", "space_group": "Ibam", "property": "spin–orbit splittings at the band edges", "method": {"name": "r²SCAN with spin–orbit coupling", "program": "dft", "known_error": "In our tests on 11 semiconductors with no atom heavier than tellurium, r²SCAN's split-off energies were typically 5% under the measured ones (in Carrier and Wei, arXiv:cond-mat/0403409), while its gaps are usually too narrow, and its spin splittings have had only one test against measurement (Sakano et al., arXiv:1205.3005)."}, "notes": ["The bands, and so the gap, were made self-consistent with spin–orbit coupling, with no atom moved.", "The crystal has an inversion, which with time reversal keeps every level twofold, so no band's spins are split.", "Coordinates of k are in the reciprocal axes of the conventional cell.", "The remaining notes are on the crystal's structure and ground state.", "The gap in r²SCAN+rVV10 is typically 20 to 30% too narrow, by our tests."], "values": {"r²SCAN_gap_without_the_coupling_eV": 1.82, "r²SCAN_gap_with_the_coupling_eV": 1.74, "valence_top_at": "zone-boundary point k = (0, 1, 0)", "conduction_bottom_at": "near k = (0, 0.2, 0)", "valence_spin_splitting_meV": 0, "valence_spin_splitting_coefficient_α_eV_Å": 0, "conduction_spin_splitting_meV": 0, "conduction_spin_splitting_coefficient_α_eV_Å": 0}, "structure": {"cell": {"a": 6.471, "b": 8.847, "c": 6.653}, "sites": [["Au", "4c", 0, 0, 0], ["In", "4b", 0.5, 0, 0.25], ["S", "8j", 0.2056, 0.351, 0]], "relaxed_in": "r²SCAN+rVV10", "starting_structure": "a calculated one from the Alexandria database"}, "ground_state": {"method": "r²SCAN+rVV10", "program": "dft", "energy_above_hull_meV_per_atom": 29, "magnetic_order": "none"}, "notes_on_the_results": {"notes": ["Without the coupling, neither edge is a threefold level that lies clear of the other bands, so no split-off energy is given.", "The remaining notes are on the crystal's structure and ground state.", "The crystal lies 29 meV per atom above another structure of this formula, one from OQMD in space group R-3m."]}, "run_times": {"this_property": ["r²SCAN single point, 2 runs (8 atoms): 6 s (48 k-points) and 10 s (192 k-points) on 4 vCPUs (AMD EPYC).", "r²SCAN single point with band energies, 5 runs (8 atoms, 48 k-points): from 6 s (bands at 8 k-points) to 14 s (bands at 76 k-points) on 4 vCPUs (AMD EPYC), summing to 40 s.", "r²SCAN+SOC single point with band energies (8 atoms, 48 k-points, with a search for the band edges over many further k-points): 13 s on 16 vCPUs (AMD EPYC).", "Together these used 7.2 vCPU-minutes."]}}